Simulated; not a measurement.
{"formula": "La2Ti2O5Se2", "space_group": "C2/m", "property": "phonon spectrum", "method": {"name": "harmonic phonons by finite displacements in r²SCAN", "program": "The DFT code for the forces and phonopy 4.13 for the dynamical matrices, with our own scripts for the force constants, their interpolation and the sums", "known_error": "In our tests of r²SCAN on insulators without moments, the highest optical frequency at Γ, without any longitudinal shift, was typically 1.3% from the measured one (91 crystals) and the entropy at 298 K 1.2% (62), with nine in ten within about 6 and 4%, but one soft polar mode was 30% too low. Those tests had phonopy's usual interpolation, and not this one, which hasn't been tested against measurement. It's least sure for the softest sound waves, which it can make too stiff or too soft, and so for the displacements, above all in layers, chains or molecules."}, "notes": ["The force constants are from frozen waves at 6 distinct wavevectors, on a superlattice that is at least 7 Å across. 2 further waves were calculated apart, and the interpolation doesn't use them.", "The LO–TO splitting is from Born charges and ε∞ found by perturbation theory with r²SCAN.", "The optical frequencies at Γ are without the shift of the longitudinal modes.", "On a superlattice under 10 Å across the displacements may be off by 5% or more, since it has few of the long waves on which they rest.", "The sums over the modes are given whether or not the crystal survives to each temperature, and leave out anharmonicity and thermal expansion.", "An instability between the calculated wavevectors could be missed, as could a weak one to a uniform strain.", "The Debye temperature is that of a Debye spectrum with the same mean frequency, and can lie far from the usual one, which rests on the sound waves.", "Wavevectors q are in the reciprocal axes of the conventional cell."], "structure": {"cell": {"a": 5.594, "b": 5.588, "c": 12.422, "beta": 102.67}, "sites": [["La", "4i", 0.3429, 0, 0.6853], ["Ti", "4i", 0.0549, 0, 0.1478], ["O", "2a", 0, 0, 0], ["O", "8j", 0.1499, 0.246, 0.8184], ["Se", "4i", 0.2013, 0, 0.4019]], "relaxed_in": "r²SCAN", "starting_structure": "a calculated one from the Alexandria database"}, "values": {"has_imaginary_modes": false, "highest_frequency_cm-1": 1014, "optical_frequencies_at_gamma_cm-1": [51, 52, 89, 108, 131, 132, 149, 156, 174, 175, 181, 187, 188, 189, 217, 227, 236, 237, 275, 279, 291, 298, 343, 401, 438, 440, 462, 469, 572, 867], "highest_longitudinal_frequency_at_gamma_cm-1": 1014, "frequencies_at_zone_boundary_cm-1": {"q = (0, 0, 1/2)": [33, 33, 38, 38, 45, 71, 134, 134, 146, 153, 158, 180, 182, 184, 186, 186, 191, 217, 229, 236, 238, 278, 278, 291, 298, 343, 435, 437, 440, 462, 514, 572, 1014], "q = (1/2, 1/2, 0)": [57, 79, 90, 102, 130, 132, 136, 148, 153, 154, 163, 165, 177, 182, 199, 208, 229, 261, 263, 307, 329, 343, 351, 357, 359, 379, 384, 424, 438, 480, 562, 666, 825], "q = (1/2, 1/2, 1/2)": [68, 71, 81, 107, 130, 132, 136, 147, 153, 154, 165, 166, 171, 186, 198, 208, 230, 261, 264, 307, 329, 342, 351, 357, 359, 379, 384, 424, 438, 480, 562, 666, 825], "q = (1, 0, 0)": [99, 102, 105, 110, 112, 117, 121, 127, 161, 163, 183, 190, 192, 196, 211, 215, 215, 227, 229, 303, 312, 319, 349, 355, 377, 450, 475, 477, 500, 502, 568, 711, 819], "q = (1, 0, 1/2)": [101, 101, 105, 111, 112, 114, 122, 128, 158, 165, 186, 190, 191, 195, 211, 215, 215, 227, 229, 302, 312, 319, 349, 356, 377, 450, 475, 476, 500, 502, 568, 711, 819]}, "dispersion_cm-1": {"(ζ, 0, 0)": {"ζ = 0": [0, 0, 0, 51, 52, 89, 109, 131, 138, 149, 156, 174, 175, 181, 188, 189, 198, 217, 230, 236, 237, 279, 291, 298, 343, 393, 434, 438, 440, 462, 529, 572, 875], "ζ = 1/2*": [71, 80, 80, 87, 91, 108, 144, 154, 160, 163, 163, 169, 181, 191, 195, 199, 203, 260, 267, 291, 294, 304, 325, 345, 366, 415, 440, 446, 452, 475, 529, 650, 830], "ζ = 1": [99, 102, 105, 110, 112, 117, 121, 127, 161, 163, 183, 190, 192, 196, 211, 215, 215, 227, 229, 303, 312, 319, 349, 355, 377, 450, 475, 477, 500, 502, 568, 711, 819]}, "(0, ζ, 0)": {"ζ = 0": [0, 0, 0, 51, 52, 89, 108, 132, 140, 149, 156, 174, 175, 183, 187, 188, 189, 226, 227, 236, 275, 279, 291, 298, 343, 401, 411, 438, 462, 469, 555, 572, 867], "ζ = 1/2*": [67, 71, 81, 95, 97, 112, 147, 155, 158, 164, 173, 173, 181, 188, 195, 199, 223, 237, 241, 300, 305, 306, 328, 348, 362, 412, 435, 471, 475, 488, 505, 652, 830], "ζ = 1": [99, 102, 105, 110, 112, 117, 121, 127, 161, 163, 183, 190, 192, 196, 211, 215, 215, 227, 229, 303, 312, 319, 349, 355, 377, 450, 475, 477, 500, 502, 568, 711, 819]}, "(0, 0, ζ)": {"ζ = 0": [0, 0, 0, 51, 52, 89, 131, 132, 149, 154, 156, 174, 180, 181, 188, 189, 196, 217, 229, 236, 237, 277, 279, 291, 298, 343, 434, 438, 440, 462, 514, 572, 1014], "ζ = 1/4*": [19, 19, 28, 47, 48, 82, 132, 133, 148, 154, 156, 176, 181, 182, 187, 188, 194, 217, 229, 236, 238, 278, 279, 291, 298, 343, 435, 437, 440, 462, 514, 572, 1014], "ζ = 1/2": [33, 33, 38, 38, 45, 71, 134, 134, 146, 153, 158, 180, 182, 184, 186, 186, 191, 217, 229, 236, 238, 278, 278, 291, 298, 343, 435, 437, 440, 462, 514, 572, 1014]}}, "density_of_states": {"bin_width_cm-1": 100, "percent_of_modes": [12, 33, 16, 17, 14, 3, 3, 0, 3, 0, 0]}, "mean_frequency_cm-1": 277, "mean_frequency_by_element_cm-1": {"La": 135, "Ti": 294, "O": 378, "Se": 147}, "debye_temperature_of_the_mean_frequency_K": 531, "widest_gap_cm-1": 108, "branch_groups": [{"branches": 32, "range_cm-1": [0, 711], "kinetic_energy_percent": {"O": 44, "La": 19, "Se": 19, "Ti": 19}}, {"branches": 1, "range_cm-1": [819, 1014], "kinetic_energy_percent": {"O": 92}}], "zero_point_energy_meV_per_atom": 51.5, "vibrational_free_energy_meV_per_atom": {"50 K": 51, "100 K": 49, "200 K": 36, "298 K": 15, "600 K": -91, "1000 K": -287}, "vibrational_entropy_J_per_K_mol_atoms": {"50 K": 2.0, "100 K": 7.1, "200 K": 17.2, "298 K": 25.0, "600 K": 40.8, "1000 K": 53.1}, "isochoric_heat_capacity_J_per_K_mol_atoms": {"50 K": 4.3, "100 K": 10.8, "200 K": 18.0, "298 K": 21.0, "600 K": 23.8, "1000 K": 24.5}, "isochoric_specific_heat_at_298_K_J_per_g_K": 0.377, "mean_on_site_force_constant_N_per_m": {"La": 186, "Ti": 317, "O": 164, "Se": 113}, "rms_displacement_along_one_axis_at_298_K_Å": {"La": 0.076, "Ti": 0.076, "O": 0.09, "Se": 0.083}, "rms_displacement_along_one_axis_at_0_K_Å": {"La": 0.034, "Ti": 0.041, "O": 0.059, "Se": 0.041}, "rms_displacement_by_axis_at_298_K_Å": {"La": {"a": 0.066, "b": 0.066, "c": 0.092}, "Ti": {"a": 0.073, "b": 0.082, "c": 0.072}, "O": {"a": 0.091, "b": 0.092, "c": 0.087}, "Se": {"a": 0.074, "b": 0.075, "c": 0.097}}}, "ground_state": {"method": "r²SCAN", "program": "dft", "energy_above_hull_meV_per_atom": 42, "magnetic_order": "none"}, "notes_on_the_results": {"notes": ["For the interpolation, each force constant, apart from the dipoles' part, which is summed by Ewald's method, is shared among its pair's periodic images, with weights that fall as the seventh power of their distance, and the shares are then adjusted to meet Born and Huang's conditions of rotational invariance and zero stress. That leaves the modes at the superlattice's own wavevectors as they were calculated.", "Calculated apart, the lowest mode is 57 cm⁻¹ at q = (2/5, 0, −1/5), where the interpolation gives 60, and 37 cm⁻¹ at q = (0, 1/4, 0), where the interpolation gives 39.", "The zone's boundary is listed only where a wave doubles the cell. The softest mode there has 51% of its kinetic energy on La, 30% on Se and 11% on Ti, and moves the atoms mostly along a.", "The dispersion's lines are in the reciprocal axes of the conventional cell, and run from Γ up to the wave that doubles the primitive cell. A point with * is interpolated, which is least sure for the lowest branches, and can make a real mode imaginary, or an imaginary one real. At ζ = 0 the longitudinal modes have their shift for that direction. On a superlattice under 10 Å across, a low mode with * can be off by half or more, as one was in our test of HfVGe.", "The remaining notes are on the crystal's structure and ground state.", "At its size, the gap in r²SCAN is typically 20 to 40% too narrow, by our tests, and can be under half the real one."]}, "run_times": {"this_property": ["r²SCAN single point, 113 runs: from 13 s (11 atoms, 288 k-points) to 3.3 min (88 atoms, 36 k-points) on 16 vCPUs, summing to 2.0 h.", "r²SCAN DFPT permittivity and Born charges with their ground state (11 atoms, 120 k-points, further k-points of its own for the field's response): 46 s on 16 vCPUs (AMD EPYC).", "phonopy, phonon spectrum and thermal properties from given force constants (11 atoms): 3 s on 4 vCPUs (AMD EPYC).", "phonopy, phonon spectrum and thermal properties from given force constants (11 atoms): 13 s on 1 vCPU (Intel Xeon).", "phonopy, phonon density of states from given force constants (11 atoms): 5 s on 1 vCPU (Intel Xeon).", "phonopy, phonon dispersion from given force constants (11 atoms): 1 s on 1 vCPU (Intel Xeon).", "Together these used 32 vCPU-hours."]}}